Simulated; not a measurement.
{"formula": "ScIr2", "space_group": "Fd-3m", "property": "Bader charges", "method": {"name": "r²SCAN, with Bader's analysis of the density", "program": "our DFT code", "known_error": "In our tests on over 100 crystals, our DFT code's and VASP's mean charges of an element differed by 0.01 e in the median, and by about 0.3 e at most, in perchlorates, where our DFT code's match a calculation with all the electrons."}, "notes": ["A Bader charge is not an oxidation state: in a salt it's usually smaller, and in an alloy it also counts how the atoms share the space.", "Our own script averages the atoms' charges, and gives any maximum of the density on a bond between two like atoms of a non-metal or metalloid to those atoms.", "Electrons between the atoms, as in an electride, count as an atom's unless the density has a maximum there.", "The values leave out spin–orbit coupling.", "The remaining notes are on the crystal's structure and ground state.", "A real form can lie above another if it is made at high pressure or temperature. DFT can also misrank two forms, as r²SCAN puts rutile above anatase, and hcp Co above bcc."], "caution": "The crystal's structure or ground state is in some doubt; see the notes after the results.", "structure": {"origin_choice": 2, "cell": {"a": 7.359}, "sites": [["Sc", "8a", 0.125, 0.125, 0.125], ["Ir", "16d", 0.5, 0.5, 0.5]], "relaxed_in": "r²SCAN", "starting_structure": "a measured one from the Crystallography Open Database"}, "values": {"mean_charges_e": {"Sc": 1.68, "Ir": -0.84}, "mean_basin_volumes_Å3": {"Sc": 10.7, "Ir": 19.6}}, "ground_state": {"method": "r²SCAN", "program": "our DFT code", "energy_above_hull_meV_per_atom": 37, "magnetic_order": "none"}, "notes_on_the_results": {"notes": ["The remaining notes are on the crystal's structure and ground state.", "The crystal lies 37 meV per atom above another structure of this formula, one from OQMD in space group P6_3/mmc."]}, "run_times": {"this_property": ["Our DFT code, r²SCAN single point with Bader charges (6 atoms, 1,024 k-points): 7 s on 4 vCPUs (AMD EPYC)."]}}